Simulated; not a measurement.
{"formula": "PtB", "space_group": "P-3m1", "property": "orbital make-up of the electronic states", "method": {"name": "r²SCAN, with Löwdin's projections of the states", "program": "our DFT code", "known_error": "In our tests on 61 crystals, our DFT code and VASP agreed within 0.05 eV on a centre and 1 point on a share nine times in ten, but another choice of orbitals often changes a share by 10 to 60% of itself, and typically moves a centre by 0.1 eV, or by 0.3 for an early metal's d and 0.7 for a metal's p."}, "notes": ["Our DFT code projects the states on free atoms' orbitals, made orthogonal by Löwdin's method, and our own script averages over energy, so counts and shares are approximate.", "A shell's centre is the mean energy of the middle 80% of its filled states, over all its element's atoms, and its marks are the means around their 10% and 90% points. Its count includes its share of the bonds, so a formally empty shell has one too.", "Energies are from the Fermi level, and states are counted down to −12 eV, or −17 for B 2p. A shell may have gaps between its marks, so its centre is a mean and needn't be a level. Weight in a distant band can pull a mark far out, and the centre too.", "Densities of states are of both spins, and are converged to about 5%, except beside narrow peaks and in dips. Those at the Fermi level are averaged over about 0.1 eV, so beside a steep edge they take in its tail.", "The rest of the states lies in shells that aren't named, such as most elements' outer s, or in no orbital, as between the atoms. Most metals' empty p shells aren't projected on, so their neighbours' counts and shares take in part of that weight.", "These states are calculated without spin–orbit coupling, which would split Pt 5d."], "values": {"filled_shells": {"Pt 5d": {"electrons_per_atom": 8.7, "centre_eV": -4.56, "lower_mark_eV": -7.5, "upper_mark_eV": -1.8}, "B 2p": {"electrons_per_atom": 2.4, "centre_eV": -5.99, "lower_mark_eV": -10.4, "upper_mark_eV": -1.3}}, "states_at_the_fermi_level_per_eV_per_atom": 0.083, "mean_states_per_eV_per_atom_in_ranges_from_the_fermi_level": {"−1.5 to 0 eV": 0.35, "−0.3 to 0 eV": 0.065, "0 to 0.3 eV": 0.096, "0 to 1.5 eV": 0.18}, "shares_at_the_fermi_level_percent": {"Pt 5d": 47, "B 2p": 22, "the rest": 31}, "states_at_the_fermi_level_per_eV_per_atom_of_its_element": {"Pt 5d": 0.078, "B 2p": 0.037}}, "structure": {"cell": {"a": 3.089, "c": 5.619}, "sites": [["Pt", "2d", "1/3", "2/3", 0.2072], ["B", "2d", "1/3", "2/3", 0.5874]], "relaxed_in": "r²SCAN", "starting_structure": "a calculated one from the Open Quantum Materials Database"}, "ground_state": {"method": "r²SCAN", "program": "our DFT code", "energy_above_hull_meV_per_atom": 9, "magnetic_order": "none"}, "notes_on_the_results": {"notes": ["Within 1.5 eV of the Fermi level the density of states, per eV and atom and averaged over about 0.1 eV, is highest (0.64) at −1.45 eV. Within 1.5 eV of the Fermi level it is lowest (0.060) at −0.20 eV."]}, "run_times": {"this_property": ["Our DFT code, r²SCAN single point with density of states (4 atoms, 1,183 k-points, 6,912-point k-mesh for the density of states): 15 s on 4 vCPUs (AMD EPYC)."]}}